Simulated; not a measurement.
{"subject": "Diffusion of one Cu adatom on Cu(100) with Ga in a quarter of its top layer", "series": ["Adatoms on Cu(100) with Ga in a quarter of its top layer, in which the adatom changes", "Cu adatoms on Cu(100), with a solute in a quarter of its top layer, in which the solute changes"], "substrate": "The cell has Cu₇₆Ga₄ and one adatom, in 10.07 × 10.07 Å at 90°, and is 22.6 Å high. It was cut from the fcc crystal (a = 3.561 Å in r²SCAN+rVV10), with close-packed rows along x, and its lowest 32 atoms are held. The added element's arrangement is a chosen model, p(2×2), and wasn't compared with others, such as mixed, clustered or misfitted ones. The clean slab was relaxed in each semilocal method, also from one random shake, which found nothing lower by over 0.02 eV. No other reconstruction was tried, whatever the real face does.", "method": {"r²SCAN+rVV10": "Plane-wave PAW in the DFT code, with a cutoff of 450 eV (the middle of a smooth one), 3 × 3 k-points centred on Γ, Gaussian smearing of 0.15 eV extrapolated to zero, and a dipole correction. Sites and saddles were run without spin, unless a test of each found a lower magnetic state. Each site and saddle is converged to 0.03 eV/Å on DFT's own forces, and each saddle's DFT curvature along its path is negative or nearly zero, unless a doubt says otherwise. Forces had an SCF tolerance of 1e-6 eV an atom, which is looser than the default. Each energy had the default, and the program's search for lower electronic states.", "PBEsol": "Converged in the same way at its own lattice constant (+0.1%), with a cutoff of 420 eV. Its points began at r²SCAN+rVV10's, and it had no search of its own for other sites or paths.", "RPBE": "Converged in the same way at its own lattice constant (+3.2%), with a cutoff of 420 eV. Its points began at r²SCAN+rVV10's, and it had no search of its own for other sites or paths.", "search": "The learned potential PET-MAD-S v1.6.0, corrected to this case's 22 r²SCAN+rVV10 points, proposed the structures. From 9 unlike places it found 1 site and traced 2 paths between sites, and 4 exchanges with one surface atom, of which DFT followed the lowest if it came within about 0.6 eV of the hops. Every energy here is DFT's, but which sites a saddle joins, and the stability of each point in other directions, rest on that corrected potential.", "left_out": "The energies have no zero-point or thermal part, and no spin–orbit coupling. The cell is neutral, and the surface has no defects but those named."}, "known_errors": ["No measurement on a strained, capped, alloyed or partly covered metal was compared. Against 87 measured barriers on flat faces, mostly of metals, r²SCAN+rVV10's median error is 26% (0.08 eV), more often too high than too low, which misses our mark of 20%. Between cases that share an adatom or a substrate and differ by over 0.1 eV, it has the right order in 169 of 186 pairs, with a mean error of 47% of the mean difference. The measurements have errors too, and those of different laboratories sometimes differ severalfold. On the 67 that all three have, the median errors are 25% in r²SCAN+rVV10, 26% in PBEsol and 19% in RPBE.", "Against 26 measured adsorption energies of metal atoms, nearly all on metals, r²SCAN+rVV10's median error is 26% (0.53 eV; always guessing the measured median gives 15%), and it binds too strongly in 21. That misses our mark of 10%.", "A harder search from other starts, begun on another potential, was made for 24 random cases of this sort. It changed none of 31 barriers by over 0.03 eV, and 2 more had a value in only one of the searches. Rearranged structures are only met by chance, and it met one over 0.1 eV below the usual search's lowest in 1 of those cases. In one its lowest site was 1.6 eV (20%) higher.", "In 15 random cases on flat metals, two more layers with a finer k-mesh and more vacuum changed barriers by a mean of 0.01 eV (2% of their mean size) and at most 0.03 eV, and adsorption energies by a mean of 0.04 eV (1% or less of their mean size) and at most 0.14 eV. In 1 case the larger cell gave no barrier. In one more the two cells' lowest sites were unlike structures, 2.8 eV apart.", "In 11 random cases on flat metals, a wider cell changed barriers by a mean of 0.01 eV (3% of their mean size) and at most 0.07 eV, and adsorption energies by a mean of 0.04 eV (1% of their mean size) and at most 0.11 eV. In one more the two cells' lowest sites were unlike structures, 1.1 eV apart."], "meanings": "An adsorption energy is from the clean slab and the free atom, and is negative where the atom binds. A barrier for hopping is the highest saddle on the lowest route that was found from the adatom's lowest site to a copy of it, less that site's energy. A structure counts as rearranged, and not as a site, if an atom of the slab has left its place, or if the adatom lies over 2 Å below where it would touch the slab from above (by covalent radii). In an exchange the adatom takes a surface atom's place, and that atom becomes the adatom. Its barrier also counts from the lowest site.", "energies_eV": {"barrier for hopping, in the easiest direction": {"r²SCAN+rVV10": 0.602, "PBEsol": 0.595, "RPBE": 0.494}, "barrier for exchange with a surface atom": {"r²SCAN+rVV10": 0.568, "PBEsol": 0.56, "RPBE": 0.444}, "adsorption energy": {"r²SCAN+rVV10": -3.343, "PBEsol": -3.308, "RPBE": -2.474}}, "agreement_between_methods": ["The barrier for hopping spans 0.108 eV among these 3 methods, or 19% of their mean size.", "The adsorption energy spans 0.869 eV among these 3 methods, or 29% of their mean size.", "Of the easiest hop and exchange, exchange is lower in r²SCAN+rVV10, PBEsol and RPBE.", "They agree on the sign of each energy that more than one of them gives."], "rates_per_second": {"about": "At 25, 100, 250 and 400 °C, for crossing one copy of that saddle from the site that its barrier counts from, by transition-state theory with no tunnelling or recrossing. Every method takes r²SCAN+rVV10's prefactors, which treat the adatom alone, on a held slab, as a quantum harmonic oscillator. The prefactors haven't been checked against measurements, and an error of 0.1 eV in a barrier changes a rate 49-fold at 25 °C and 5.6-fold at 400 °C.", "hopping, in the easiest direction": {"prefactor": "3.7e12, 3.7e12, 3.7e12, 3.7e12 (from vibrations of 3.7, 3.9 and 5.1 THz at the site, and 3.5 and 5.7 THz across the saddle)", "r²SCAN+rVV10": "2.5e2, 2.7e4, 5.8e6, 1.1e8", "PBEsol": "3.2e2, 3.4e4, 6.8e6, 1.3e8", "RPBE": "1.7e4, 7.9e5, 6.4e7, 7.4e8", "fastest_over_slowest": "67, 29, 11, 6.4"}, "exchange with a surface atom": {"prefactor": "3.7e12, 3.7e12, 3.7e12, 3.7e12 (assumed to be that for hopping in the easiest direction, so these rates may be tenfold off or more)", "r²SCAN+rVV10": "9.3e2, 7.9e4, 1.2e7, 2.1e8", "PBEsol": "1.3e3, 1.0e5, 1.5e7, 2.4e8", "RPBE": "1.2e5, 3.7e6, 1.9e8, 1.7e9", "fastest_over_slowest": "1.2e2, 47, 16, 8.5"}}, "routes_in_r²SCAN+rVV10": {"barrier for hopping, in the easiest direction": "Routes of this height span the whole plane. On the corrected potential one of them has 2 moves, of 2.5 and 2.6 Å, and advances by (0.0, -5.0) Å.", "barrier for exchange with a surface atom": "On the corrected potential the Ga atom that is pushed out ends 3.6 Å from where the adatom was."}, "sites_and_saddles_in_r²SCAN+rVV10": {"lowest site": {"place": "a fourfold hollow", "nearest_neighbours_A": "1 Ga at 2.38, 2 Cu at 2.39, 1 Cu at 2.40", "height_over_the_clean_slab's_outermost_atom_A": 1.47, "most_displaced_atom_of_the_slab": "Ga, by 0.09 Å", "adatom's_Bader_charge_e": -0.05, "adatom's_Hirshfeld_moment_muB": 0.0, "change_in_the_work_function_eV": -0.21, "atoms_around_the_adatom_A": "Cu 0.00 0.00 0.00; Ga -1.34 -1.34 -1.44; Cu -1.29 1.28 -1.56; Cu 1.28 -1.29 -1.56; Cu 1.27 1.27 -1.59; Cu -0.02 -0.02 -3.37; Cu -2.52 -0.02 -3.35; Cu -0.02 -2.52 -3.35; Cu -0.01 2.49 -3.37; Cu 2.49 -0.01 -3.37"}, "saddle of the hop": {"energy_over_the_lowest_site_eV": 0.602, "place": "a bridge", "nearest_neighbours_A": "1 Cu at 2.28, 1 Cu at 2.29", "height_over_the_clean_slab's_outermost_atom_A": 1.7, "most_displaced_atom_of_the_slab": "Cu, by 0.07 Å", "adatom's_Bader_charge_e": 0.03, "adatom's_Hirshfeld_moment_muB": 0.0, "change_in_the_work_function_eV": -0.3, "adatom's_rough_share_of_the_motion_along_the_path": 0.94, "atoms_around_the_adatom_A": "Cu 0.00 0.00 0.00; Cu -1.32 0.00 -1.86; Cu 1.29 0.00 -1.90; Ga -1.27 -2.49 -1.66; Ga -1.27 2.50 -1.66; Cu 1.24 -2.49 -1.78; Cu 1.24 2.49 -1.78; Cu -0.01 -1.26 -3.62; Cu -0.01 1.26 -3.62; Cu 3.77 0.00 -1.83"}, "saddle of the exchange": {"energy_over_the_lowest_site_eV": 0.568, "nearest_neighbours_A": "2 Cu at 2.30, 1 Ga at 2.30, 1 Cu at 2.53, 1 Cu at 2.69", "height_over_the_clean_slab's_outermost_atom_A": 0.86, "most_displaced_atom_of_the_slab": "Ga, by 1.53 Å, with its neighbours 1 Cu at 2.30, 2 Cu at 2.35, 1 Cu at 2.53 Å", "adatom's_Bader_charge_e": -0.08, "adatom's_Hirshfeld_moment_muB": 0.0, "change_in_the_work_function_eV": -0.03, "adatom's_rough_share_of_the_motion_along_the_path": 0.6, "atoms_around_the_adatom_A": "Cu 0.00 0.00 0.00; Cu 0.92 -1.85 -1.01; Cu -1.85 0.92 -1.01; Ga 1.63 1.63 0.13; Cu -1.65 -1.65 -0.96; Cu -0.39 -0.39 -2.64; Cu 2.09 -0.47 -2.72; Cu -0.47 2.09 -2.72; Cu 0.67 3.45 -0.99; Cu 3.45 0.67 -0.99; Cu 2.01 2.01 -2.70; Cu 3.37 -1.78 -1.01; Cu -1.78 3.38 -1.01; Cu -2.94 -0.45 -2.76; Cu -0.45 -2.94 -2.76"}, "end of the exchange": {"nearest_neighbours_A": "1 Ga at 2.41, 1 Cu at 2.48, 4 Cu at 2.49, 1 Cu at 2.55, 2 Cu at 2.60", "height_over_the_clean_slab's_outermost_atom_A": -0.12, "most_displaced_atom_of_the_slab": "Ga, by 2.29 Å, with its neighbours 1 Cu at 2.41, 2 Cu at 2.43, 1 Cu at 2.44 Å", "place": "in the place of the atom that it pushed out", "adatom's_Bader_charge_e": -0.09, "adatom's_Hirshfeld_moment_muB": 0.0, "change_in_the_work_function_eV": -0.11, "atoms_around_the_adatom_A": "Cu 0.00 0.00 0.00; Ga 1.27 1.27 1.61; Cu -1.22 -1.22 -1.77; Cu 0.04 -2.49 -0.02; Cu -2.49 0.04 -0.02; Cu -1.21 1.30 -1.75; Cu 1.30 -1.21 -1.75; Cu 1.30 1.30 -1.77; Cu 2.60 0.00 0.03; Cu 0.00 2.60 0.03; Cu -2.48 -2.47 -0.03; Cu 0.04 0.04 -3.56; Cu 2.55 -2.48 -0.02; Cu -2.48 2.55 -0.02; Cu 2.58 2.58 0.01"}}, "clean_surface": {"work_function_eV": {"r²SCAN+rVV10": 4.66, "PBEsol": 4.63, "RPBE": 4.32}, "top_layer's_d_band_centre_from_the_Fermi_level_eV": {"r²SCAN+rVV10": {"Cu": -2.7}}}, "free_atom": {"moment_muB": {"r²SCAN+rVV10": 1.0, "PBEsol": 1.0, "RPBE": 1.0}}, "run_times": ["r²SCAN+rVV10 relaxation of a bulk metal in the DFT code (1 atoms): 8 s on 8 vCPUs (AMD EPYC).", "r²SCAN+rVV10 relaxation of a clean slab (80 atoms): 376 s on 16 vCPUs (AMD EPYC).", "search for sites and paths on the learned potential PET-MAD-S v1.6.0 (81 atoms): 585 s on 8 vCPUs (AMD EPYC).", "r²SCAN+rVV10 single points that steer the search in the DFT code, 5 runs (81 atoms): 42 to 421 s each on 16 vCPUs (AMD EPYC, Intel Xeon).", "search for sites and paths on the learned potential PET-MAD-S v1.6.0, corrected to the DFT points so far, 2 runs (81 atoms): 326 to 545 s each on 8 vCPUs (AMD EPYC, Intel Xeon).", "r²SCAN+rVV10 points that settle a minimum, and its search for lower states, in the DFT code, 2 runs (81 atoms): 351 to 370 s each on 16 vCPUs (AMD EPYC).", "r²SCAN+rVV10 points that settle a saddle, and its search for lower states, in the DFT code, 3 runs (81 atoms): 657 to 985 s each on 16 vCPUs (AMD EPYC, Intel Xeon).", "r²SCAN+rVV10 single point of a clean slab, with the search for lower states, in the DFT code (80 atoms): 848 s on 16 vCPUs (Intel Xeon).", "r²SCAN+rVV10 states of a free atom in the DFT code (1 atoms): 31 s on 8 vCPUs (AMD EPYC).", "r²SCAN+rVV10 single points for the adatom's vibrations in the DFT code, 2 runs (81 atoms): 189 to 359 s each on 16 vCPUs (AMD EPYC).", "PBEsol relaxation of a bulk metal in the DFT code (1 atoms): 7 s on 8 vCPUs (AMD EPYC).", "PBEsol relaxation of a clean slab, 2 runs (80 atoms): 35 to 385 s each on 16 vCPUs (AMD EPYC, Intel Xeon).", "PBEsol single point of a clean slab, with the search for lower states, in the DFT code (80 atoms): 220 s on 16 vCPUs (AMD EPYC).", "PBEsol states of a free atom in the DFT code (1 atoms): 11 s on 8 vCPUs (AMD EPYC).", "PBEsol points that settle a minimum, and its search for lower states, in the DFT code (81 atoms): 358 s on 16 vCPUs (Intel Xeon).", "PBEsol points that settle a saddle, and its search for lower states, in the DFT code, 3 runs (81 atoms): 274 to 332 s each on 16 vCPUs (AMD EPYC, Intel Xeon).", "RPBE relaxation of a bulk metal in the DFT code (1 atoms): 6 s on 8 vCPUs (AMD EPYC).", "RPBE relaxation of a clean slab, 2 runs (80 atoms): 36 to 466 s each on 16 vCPUs (AMD EPYC, Intel Xeon).", "RPBE single point of a clean slab, with the search for lower states, in the DFT code (80 atoms): 439 s on 16 vCPUs (Intel Xeon).", "RPBE states of a free atom in the DFT code (1 atoms): 11 s on 8 vCPUs (AMD EPYC).", "RPBE points that settle a minimum, and its search for lower states, in the DFT code (81 atoms): 276 s on 16 vCPUs (AMD EPYC).", "RPBE points that settle a saddle, and its search for lower states, in the DFT code, 3 runs (81 atoms): 401 to 486 s each on 16 vCPUs (AMD EPYC, Intel Xeon)."]}